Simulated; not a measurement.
{"formula": "Sr3Pd2Zn2P4", "space_group": "P-3m1", "property": "electric field gradients and quadrupole couplings", "method": {"name": "r²SCAN", "program": "dft", "known_error": "In our tests on 74 crystals, 83 quadrupole couplings of various elements lay typically 10% from the measured ones, and within 25% four times in five, though small ones can be far off."}, "notes": ["The gradients are for atoms at rest. Vzz is the tensor's principal value of largest size. A coupling is the size of eQVzz/h, for the isotope's tabulated quadrupole moment Q (Stone, IAEA, INDC(NDS)-0833, 2021). A site's number counts its element's sites in the structure's order."], "values": {"sites": {"Sr1": {"Vzz_1e21_V_per_m2": -3.37, "asymmetry": 0.0, "isotope": "87Sr", "quadrupole_coupling_size_MHz": 24.9, "highest_NQR_line_MHz": 4.14}, "Sr2": {"Vzz_1e21_V_per_m2": -2.25, "asymmetry": 0.0, "isotope": "87Sr", "quadrupole_coupling_size_MHz": 16.6, "highest_NQR_line_MHz": 2.77}, "Pd": {"Vzz_1e21_V_per_m2": null}, "Zn": {"Vzz_1e21_V_per_m2": 0.61, "asymmetry": 0.0, "Vzz_axis": "along c (towards a neighbouring P)", "isotope": "67Zn", "quadrupole_coupling_size_MHz": 1.8, "highest_NQR_line_MHz": 0.539}, "P1": {"Vzz_1e21_V_per_m2": -1.46, "asymmetry": 0.0}, "P2": {"Vzz_1e21_V_per_m2": -4.94, "asymmetry": 0.0}}}, "structure": {"cell": {"a": 4.114, "c": 16.04}, "sites": [["Sr", "1a", 0, 0, 0], ["Sr", "2c", 0, 0, 0.2791], ["Pd", "2d", "1/3", "2/3", 0.139], ["Zn", "2d", "1/3", "2/3", 0.557], ["P", "2d", "1/3", "2/3", 0.4012], ["P", "2d", "1/3", "2/3", 0.8592]], "relaxed_in": "r²SCAN", "starting_structure": "a calculated one, made by putting other elements into a structure from the Materials Project or the Crystallography Open Database and relaxing it with the learned potential PET-OMat"}, "ground_state": {"method": "r²SCAN", "program": "dft", "energy_above_hull_meV_per_atom": 1, "magnetic_order": "none"}, "notes_on_the_results": {"notes": ["In 10²¹ V/m², Vzz comes out as +6.11 (asymmetry 0.00) at Pd. That isn't given as a value, since it's what is left of large parts that cancel, on which our codes have disagreed.", "At Sr1, Sr2, P1 and P2, a coarser mesh of k-points may change the gradient by up to a quarter, or by 0.04 × 10²¹ V/m² where it is small."]}, "run_times": {"this_property": ["r²SCAN single point with electric field gradients (11 atoms, 972 k-points): 12 s on 16 vCPUs (Intel Xeon).", "r²SCAN single point with electric field gradients (11 atoms, 441 k-points): 16 s on 4 vCPUs (AMD EPYC).", "Together these used 4.3 vCPU-minutes."]}}